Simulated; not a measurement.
{"formula": "V6SnSb", "space_group": "Pm-3", "property": "optical response and colour of a metal", "method": {"name": "r²SCAN", "program": "dft", "known_error": "In our tests on 21 metals, its reflectance near 633 nm missed the measured one by 4 percentage points in the median, but by 19 to 28 in copper, TiN and AuAl₂, and in an earlier test by 38 in VN."}, "notes": ["The spectrum is that of independent particles, without local fields or spin–orbit coupling. The free electrons' damping isn't calculated, but taken as 0.1 eV. The transitions between bands are smeared by 0.1 eV, and their lifetimes, which would smooth peaks and dips, are left out.", "A reflectance is a flat surface's at normal incidence, and the colour is that of its mirror reflection in daylight. They and ε are means over polarisations. The film is free-standing and has that mean ε, and the sunlight is AM1.5G. The sphere is far smaller than the wavelength, and a value for a range is a mean over photon energy.", "The lowest plasmon is taken as the first energy at which ε₁ rises through zero with an ε₂ under 2, or under 5 if that zero is sharp. The strongest peak of energy loss can lie far higher. Over 8 eV ε₁ often grazes zero, so the plasmon can be many eV wide, and another zero could have counted. Its energy hasn't been tested against measurement."], "values": {"unscreened_plasma_energy_of_free_electrons_eV": 2.95, "lowest_plasmon_eV": 19.6, "interband_onset_eV": null, "reflectance_percent": {"450 nm": 59, "550 nm": 61, "633 nm": 62, "650 nm": 63}, "permittivity_at_633_nm": {"ε1": -3.1, "ε2": 31}, "interband_ε2": {"0.5 eV": 59, "0.75 eV": 44, "1 eV": 39, "1.25 eV": 45, "1.5 eV": 38, "2 eV": 30, "3 eV": 18, "5 eV": 6.3}, "plasmonic_quality_−ε1/ε2_at_633_nm": 0.1, "colour_CIELAB": {"L*": 82, "a*": 0, "b*": 1, "C*": 1}, "sunlight_absorbed_by_an_opaque_piece_percent": 38, "daylight_through_a_10_nm_film_percent": 15, "absorption_of_a_small_sphere_in_water_um2_per_um3": {"400 to 700 nm": 11, "700 to 1350 nm": 3.3}, "mean_interband_ε2_from_800_to_2500_nm": 44}, "structure": {"cell": {"a": 4.92}, "sites": [["V", "6f", 0.2534, 0, 0.5], ["Sn", "1a", 0, 0, 0], ["Sb", "1b", 0.5, 0.5, 0.5]], "relaxed_in": "r²SCAN", "starting_structure": "a calculated one from the Open Quantum Materials Database"}, "ground_state": {"method": "r²SCAN", "program": "dft", "energy_above_hull_meV_per_atom": 16, "magnetic_order": "none"}, "notes_on_the_results": {"notes": ["The mean ε₁ first rises through zero at 0.51 eV, but with an ε₂ of 65 that is too damped to count as a plasmon. The lowest zero that is sharp, or has little loss, is the plasmon at 19.60 eV.", "Up to 8 eV, the mean ε₂ of the transitions between bands has a local peak of 8.3 at 5.5 eV. It is already over 1 at 0.3 eV, the lowest energy that is looked at, so no onset is given. A clear window, in which it stays under 1 just above the plasmon, is looked for only where the plasmon lies under 5 eV.", "Between 0.5 and 5 eV, a small sphere of it in water absorbs with its most prominent peak at 4.92 eV, where its cross-section for each volume is 69 μm² per μm³ and ε is −0.85 + 6.6i. The sphere's plasmon needs ε₁ near −3.5 and a small ε₂."]}, "run_times": {"this_property": ["r²SCAN single point with independent-particle optics (8 atoms, 500 k-points, 67 empty bands, k·p interpolation between the k-points): 4.3 min on 4 vCPUs (AMD EPYC)."]}}